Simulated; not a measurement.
{"formula": "Sc3Ru3Sn2Si", "space_group": "P-62m", "property": "optical response and colour of a metal", "method": {"name": "r²SCAN", "program": "dft", "known_error": "In our tests on 21 metals, its reflectance near 633 nm missed the measured one by 4 percentage points in the median, but by 19 to 28 in copper, TiN and AuAl₂, and in an earlier test by 38 in VN."}, "notes": ["The spectrum is that of independent particles, without local fields or spin–orbit coupling. The free electrons' damping isn't calculated, but taken as 0.1 eV. The transitions between bands are smeared by 0.1 eV, and their lifetimes, which would smooth peaks and dips, are left out.", "A reflectance is a flat surface's at normal incidence, and the colour is that of its mirror reflection in daylight. They and ε are means over polarisations. The film is free-standing and has that mean ε, and the sunlight is AM1.5G. The sphere is far smaller than the wavelength, and a value for a range is a mean over photon energy. The dip is the lowest clear local minimum from 390 to 750 nm, and its place is only rough.", "The lowest plasmon is taken as the first energy at which ε₁ rises through zero with an ε₂ under 2, or under 5 if that zero is sharp. The strongest peak of energy loss can lie far higher. Over 8 eV ε₁ often grazes zero, so the plasmon can be many eV wide, and another zero could have counted. Its energy hasn't been tested against measurement."], "caution": "Some of these results are doubtful; see the notes after them.", "structure": {"cell": {"a": 7.264, "c": 3.446}, "sites": [["Sc", "3f", 0.3739, 0, 0], ["Ru", "3g", 0.7649, 0, 0.5], ["Sn", "2d", "1/3", "2/3", 0.5], ["Si", "1a", 0, 0, 0]], "relaxed_in": "r²SCAN", "starting_structure": "a guess, made by putting other elements into another crystal's structure, and relaxing or resizing it with learned potentials"}, "values": {"unscreened_plasma_energy_of_free_electrons_eV": 2.81, "least_unscreened_plasma_energy_over_polarisations_eV": 0.58, "polarisation_of_plasmon_and_onset": "along c", "lowest_plasmon_eV": 17.82, "interband_onset_eV": null, "reflectance_percent": {"450 nm": 50, "550 nm": 46, "633 nm": 53, "650 nm": 55}, "permittivity_at_633_nm": {"ε1": 6.4, "ε2": 19}, "dip_in_reflectance": {"wavelength_nm": 540, "reflectance_percent": 46}, "interband_ε2": {"0.5 eV": 3.4, "0.75 eV": 8.7, "1 eV": 24, "1.25 eV": 24, "1.5 eV": 27, "2 eV": 17, "3 eV": 23, "5 eV": 8.6}, "colour_CIELAB": {"L*": 75, "a*": 5, "b*": -3, "C*": 5}, "sunlight_absorbed_by_an_opaque_piece_percent": 46, "daylight_through_a_10_nm_film_percent": 25, "width_of_hyperbolic_range_eV": 0.31, "absorption_of_a_small_sphere_in_water_um2_per_um3": {"400 to 700 nm": 11, "700 to 1350 nm": 2.7}, "mean_interband_ε2_from_800_to_2500_nm": 18}, "ground_state": {"method": "r²SCAN", "program": "dft", "energy_above_hull_meV_per_atom": 0, "magnetic_order": "none"}, "notes_on_the_results": {"notes": ["The free electrons' plasma energy is 2.81 eV (0.6 across c and 4.8 along c). The plasmon is given for light polarised along c, where the crystal conducts best. That polarisation's ε₁ first rises through zero at 0.69 eV, but with an ε₂ of 17 that is too damped to count as a plasmon. The lowest zero that is sharp, or has little loss, is the plasmon at 17.82 eV.", "Up to 8 eV, the mean ε₂ of the transitions between bands has local peaks of 28 at 1.6 eV and 24 at 2.8 eV. For light polarised along c, the ε₂ of the transitions between bands is already over 1 at 0.3 eV, the lowest energy that is looked at, so no onset is given. A clear window, in which it stays under 1 just above the plasmon, is looked for only where the plasmon lies under 5 eV.", "At 633 nm, by axis, ε is 13 + 22i across c and −6.3 + 12i along c. Depending on the polarisation, it reflects 50% across c and 58% along c, a contrast of 8 points.", "The absorption of a small sphere of it in water has no strong, clear peak between 0.5 and 5 eV, but rises to 57 μm² per μm³ by 5 eV. The sphere's plasmon needs ε₁ near −3.5 and a small ε₂.", "From 0.3 eV, the lowest energy that is looked at, to 0.61 eV the crystal is hyperbolic: ε₁ is negative for one polarisation and positive for another, and in both larger in size than ε₂. The loss matters least at 0.38 eV, where ε is 23 + 4.6i across c and −113 + 42i along c. Its upper end is set by the negative ε₁, and just beyond it ε is −15 + 17i along c.", "Its free electrons move almost only along one direction. Such a metal often opens a gap by a Peierls distortion, which needs a larger cell or less symmetry than the relaxation allows."]}, "run_times": {"this_property": ["r²SCAN single point with independent-particle optics (9 atoms, 468 k-points, 135 bands, k·p interpolation between the k-points): 1.9 min on 4 vCPUs (AMD EPYC)."]}}